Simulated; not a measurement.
{"formula": "Pt3Se2", "space_group": "R32", "property": "relaxed structure and formation energy", "method": {"name": "r²SCAN", "program": "our DFT code", "known_error": "On compounds other than oxides and halides in our tests, it missed measured formation enthalpies by 0.06 eV per atom and volumes by 1.6% on average. Its competing phases and elements may have used any of our builds. Put on one zero, their energies agreed within 0.13 meV per atom in nine of ten, but about one magnetic run in fifty ended in another state."}, "notes": ["A learned potential took the relaxation's first steps, and DFT finished it. No distortion of lower symmetry was looked for, except any that an order of spins or orbitals brings, so the crystal may be unstable against one.", "The values with spin–orbit coupling rest on a further run, with no atom moved. All the others leave it out. In our tests on six compounds, our DFT code and VASP differed by 0.01 eV per atom on average in the coupling's effect on the formation energy.", "The hull is built from a list of measured and predicted phases of these elements, in the same method. Most of those were relaxed by a learned potential and then loosely by DFT, which in a few left the potential's cell as it was.", "In our tests the cohesive energies of 22 transition metals missed by 0.4 eV per atom on average, and a compound carries its elements' errors in proportion.", "The states at the Fermi level are averaged over about 0.1 eV.", "The formation energy is relative to fcc Pt and trigonal Se.", "Our list of phases has no other structure of this formula, so none was compared."], "values": {"formation_energy_eV_per_atom": -0.095, "energy_above_hull_meV_per_atom": 242, "cohesive_energy_eV_per_atom": 4.51, "band_gap_eV": 0.0, "states_at_fermi_level_per_eV_per_atom": 0.42, "unenhanced_sommerfeld_coefficient_mJ_per_K2_per_mol_of_atoms": 0.99, "density_g_per_cm3": 13.11, "volume_Å3_per_atom": 18.82, "magnetic_order": "none", "formation_energy_with_spin_orbit_eV_per_atom": -0.053, "band_gap_with_spin_orbit_eV": 0.0, "states_at_fermi_level_with_spin_orbit_per_eV_per_atom": 0.37, "dimensions_of_bonding": 3, "is_polar": false, "nearest_neighbours_Å": {"Pt–Se": 2.52}, "neighbours": {"Pt": "4 Se (2 at 2.52 and 2 at 2.62 Å) and 4 Pt at 2.78 Å [PtSe₄ tetrahedron, angles 100 to 124°]", "Se": "6 Pt (3 at 2.52 and 3 at 2.62 Å)"}, "lowest_mixture_of_other_formulas": [{"formula": "Pt5Se4", "space_group": "P2_1/c", "share_of_atoms": 0.9, "formation_energy_eV_per_atom": -0.375, "structure_is_from": "the Materials Project"}, {"formula": "Pt", "share_of_atoms": 0.1}], "energy_above_that_mixture_meV_per_atom": 242}, "structure": {"cell": {"a": 6.442, "c": 7.856}, "sites": [["Pt", "9d", 0.2488, 0, 0], ["Se", "6c", 0, 0, 0.2644]], "relaxed_in": "r²SCAN", "before_relaxation": {"source": "a calculated one from the Alexandria database", "space_group": "R32", "cell": {"a": 6.506, "c": 7.928}, "sites": [["Pt", "9d", 0.2499, 0, 0], ["Se", "6c", 0, 0, 0.2627]]}}, "notes_on_the_results": {"notes": ["Through its 4 Se, Pt shares edges with 4 Pt, and corners with 12 Pt (Pt–Se–Pt 111 to 124°).", "No lower state came from starting with parallel spins."]}, "run_times": {"relaxation_and_ground_state": ["The learned potential PET-MAD, first guess at the structure, which DFT may not use (5 atoms): 16 s on 4 vCPUs (AMD EPYC).", "Our DFT code, r²SCAN single point, 5 runs (5 atoms): from 7 s (108 k-points, spin-polarised) to 15 s (1,024 k-points) on 4 vCPUs (AMD EPYC), summing to 49 s.", "Our DFT code, r²SCAN relaxation (5 atoms, 500 k-points, 6 steps): 19 s on 4 vCPUs (AMD EPYC).", "Our DFT code, r²SCAN relaxation (5 atoms, 1,024 k-points, 4 steps): 10 s on 16 vCPUs (AMD EPYC).", "Our DFT code, r²SCAN single point with band energies (5 atoms, 500 k-points, bands at 226 k-points): 22 s on 4 vCPUs (AMD EPYC).", "Our DFT code, r²SCAN single point with density of states (5 atoms, 200 k-points, 1,600-point k-mesh for the density of states): 12 s on 4 vCPUs (AMD EPYC).", "Our DFT code, r²SCAN+SOC single point with density of states (5 atoms, 200 k-points, 1,600-point k-mesh for the density of states): 18 s on 16 vCPUs (AMD EPYC).", "Together these used 15 vCPU-minutes."]}}